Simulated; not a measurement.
{"formula": "Ba3Ir4Si16", "space_group": "I4/mmm", "property": "relaxed structure and formation energy", "method": {"name": "r²SCAN", "program": "dft", "known_error": "On alloys and other crystals with few anions or none in our tests, it missed measured formation enthalpies by 0.05 eV per atom and volumes by 1.5% on average. Its competing phases and elements may have used any of our builds. Put on one zero, their energies agreed within 0.13 meV per atom in nine of ten, but about one magnetic run in fifty ended in another state."}, "notes": ["A learned potential took the relaxation's first steps, and DFT finished it. No distortion of lower symmetry was looked for, except any that an order of spins or orbitals brings, so the crystal may be unstable against one.", "The values with spin–orbit coupling rest on a further run, with no atom moved. All the others leave it out.", "The hull is built from a list of measured and predicted phases of these elements, in the same method. Most of those were relaxed by a learned potential and then loosely by DFT, which in a few left the potential's cell as it was.", "In our tests the cohesive energies of 22 transition metals missed by 0.4 eV per atom on average, and a compound carries its elements' errors in proportion.", "The states at the Fermi level are averaged over about 0.1 eV.", "A label such as Ba1 counts that element's sites, in the structure's order.", "The formation energy is relative to bcc Ba, fcc Ir and diamond Si.", "Our list of phases has no other structure of this formula, so none was compared."], "structure": {"cell": {"a": 6.232, "c": 22.178}, "sites": [["Ba", "2a", 0, 0, 0], ["Ba", "4d", 0, 0.5, 0.25], ["Ir", "8g", 0, 0.5, 0.09], ["Si", "4e", 0, 0, 0.1963], ["Si", "4e", 0, 0, 0.3072], ["Si", "8j", 0.2233, 0.5, 0], ["Si", "16m", 0.2438, 0.2438, 0.1331]], "relaxed_in": "r²SCAN", "before_relaxation": {"source": "a guess, made by putting other elements into another crystal's structure, and relaxing or resizing it with learned potentials", "space_group": "I4/mmm", "cell": {"a": 6.215, "c": 22.237}, "sites": [["Ba", "2a", 0, 0, 0], ["Ba", "4d", 0, 0.5, 0.25], ["Ir", "8g", 0, 0.5, 0.0897], ["Si", "4e", 0, 0, 0.1962], ["Si", "4e", 0, 0, 0.3055], ["Si", "8j", 0.2217, 0.5, 0], ["Si", "16m", 0.2474, 0.2474, 0.1334]]}}, "values": {"formation_energy_eV_per_atom": -0.413, "energy_above_hull_meV_per_atom": 83, "cohesive_energy_eV_per_atom": 5.16, "band_gap_eV": 0.0, "states_at_fermi_level_per_eV_per_atom": 0.56, "unenhanced_sommerfeld_coefficient_mJ_per_K2_per_mol_of_atoms": 1.31, "density_g_per_cm3": 6.29, "volume_Å3_per_atom": 18.73, "magnetic_order": "none", "formation_energy_with_spin_orbit_eV_per_atom": -0.409, "band_gap_with_spin_orbit_eV": 0.0, "states_at_fermi_level_with_spin_orbit_per_eV_per_atom": 0.54, "dimensions_of_bonding": 3, "is_polar": false, "nearest_neighbours_Å": {"Ir–Si": 2.4, "Si–Si": 2.44, "Ba–Si": 3.34}, "neighbours": {"Ba1": "16 Si (8 at 3.41 and 8 at 3.65 Å) and 8 Ir at 3.70 Å [2 more Si at 4.35 Å]", "Ba2": "16 Si (4 at 3.34, 4 at 3.36 and 8 at 3.40 Å) and 2 Ir at 3.55 Å", "Ir": "6 Si (4 at 2.40 and 2 at 2.43 Å) and 3 Ba (1 at 3.55 and 2 at 3.70 Å)", "Si1": "5 Si (1 at 2.46 and 4 at 2.57 Å) and 4 Ba at 3.34 Å", "Si2": "5 Si (1 at 2.46 and 4 at 2.62 Å) and 4 Ba at 3.36 Å", "Si3": "2 Ir at 2.43 Å, 3 Si (2 at 2.44 and 1 at 2.78 Å) and 2 Ba at 3.41 Å [5 more Si at 3.36 to 3.45 Å]", "Si4": "2 Ir at 2.40 Å, 2 Si at 2.57 and 2.62 Å and 3 Ba (2 at 3.40 and 1 at 3.65 Å) [6 more Si at 3.04 to 3.36 Å]"}, "shortest_distances_of_other_pairs_Å": {"Ir–Ir": 3.99}, "lowest_mixture_of_other_formulas": [{"formula": "BaIr2Si9", "space_group": "C2/c", "share_of_atoms": 0.745, "formation_energy_eV_per_atom": -0.426, "structure_is_by_analogy": true}, {"formula": "BaSi2", "space_group": "Pnma", "share_of_atoms": 0.13, "formation_energy_eV_per_atom": -0.456, "structure_is_from": "the Materials Project"}, {"formula": "BaIr2Si2", "space_group": "P2_1/c", "share_of_atoms": 0.124, "formation_energy_eV_per_atom": -0.958, "structure_is_from": "the Materials Project"}], "energy_above_that_mixture_meV_per_atom": 83}, "notes_on_the_results": {"notes": ["The relaxed crystal is itself among the listed phases, one built by analogy with a form of Ba₃Ir₄Ge₁₆.", "No lower state came from starting with parallel or opposed spins."]}, "run_times": {"relaxation_and_ground_state": ["The learned potential PET-MAD, first guess at the structure, which DFT may not use (23 atoms): 11 s on 4 vCPUs (AMD EPYC).", "r²SCAN single point, 2 runs (23 atoms): 16 s (72 k-points, light settings) and 26 s (25 k-points, spin-polarised) on 4 vCPUs (Intel Xeon).", "r²SCAN single point, 11 runs: from 6 s to 56 s (both of those: 23 atoms, 72 k-points, spin-polarised, light settings) on 16 vCPUs, summing to 3.5 min.", "r²SCAN relaxation (23 atoms, 100 k-points, 6 steps): 20 s on 16 vCPUs (Intel Xeon).", "r²SCAN single point with band energies (23 atoms, 100 k-points, bands at 60 k-points): 9 s on 16 vCPUs (AMD EPYC).", "r²SCAN single point with density of states (23 atoms, 75 k-points, 600-point k-mesh for the density of states): 15 s on 16 vCPUs (Intel Xeon).", "r²SCAN+SOC single point with density of states (23 atoms, 75 k-points, 600-point k-mesh for the density of states): 53 s on 16 vCPUs (Intel Xeon).", "Together these used 85 vCPU-minutes."]}}